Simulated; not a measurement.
{"formula": "CaNi4Sn2", "space_group": "I4/mcm", "property": "vacancy", "of": {"defect": "Sn vacancy", "ends_as": "Ni on Sn's site beside a vacancy of Ni", "charge": 0}, "method": {"name": "r²SCAN supercell, relaxed in a fixed cell", "program": "dft", "known_error": "In 25 pure metals the vacancy's energy was 0.3 eV from the measured one on average and up to 1.1 eV off; no alloy or metallic compound was checked, and of magnetic compounds only two oxides, whose O vacancies were 0.3 and 0.9 eV too high."}, "notes": ["It is in a supercell of 56 atoms that repeats every 10.8 Å.", "In the compound the chemical potential of Sn is at most its element's, and wherever it is lower, the vacancy costs less by as much.", "The values leave out spin–orbit coupling."], "caution": "Some of these results are doubtful; see the notes after them.", "values": {"formation_energy_with_its_atom_put_in_its_element_eV": 2.05, "the_same_with_no_atom_moved_eV": 3.67, "element_as": "grey Sn (space group Fd-3m)", "change_of_net_moment_muB": null}, "structure": {"cell": {"a": 7.652, "c": 7.774}, "sites": [["Ca", "4a", 0, 0, 0.25], ["Ni", "16l", 0.1388, 0.6388, 0.1645], ["Sn", "8h", 0.341, 0.841, 0]], "relaxed_in": "r²SCAN", "starting_structure": "a calculated one from the Materials Project"}, "ground_state": {"method": "r²SCAN", "program": "dft", "energy_above_hull_meV_per_atom": 0, "magnetic_order": "none"}, "notes_on_the_results": {"notes": ["Relaxing moves the nearest atoms: 8 Ni by between 2.34 Å inwards and 0.07 Å outwards. One Ni atom moves into the empty site and leaves its own, so the defect is an antisite beside a vacancy of Ni. The distances that shorten by 0.4 Å or more, to under 3.6 Å, are 1 Ni–Ni from 4.91 to 2.40 Å, 1 Ni–Ni from 4.19 to 2.41 Å, 1 Ni–Ni from 3.95 to 2.49 Å, 1 Ni–Ni from 4.43 to 2.50 Å, 1 Ni–Ni from 3.00 to 2.51 Å, 1 Ca–Ni from 5.95 to 3.46 Å and 2 more, which may include new bonds.", "A learned potential (PET-OMat) gave DFT its first guess. It also pushed the atoms around this vacancy to look for other minima, and the lowest that it reached in that way led DFT to the form that counts. Such a search can miss a still lower one. Also relaxed: the same site from the undistorted crystal, 1.32 eV higher (its largest move is Ni's 0.35 Å). That comparison is only on the relaxation's coarser k-points.", "It came out with a moment of 1.5 μB, which isn't settled, since r²SCAN gives false moments to some non-magnetic metals."]}, "run_times": {"this_property": ["The learned potential PET-OMat, relaxations of a supercell with a vacancy (55 atoms, 1 defect position): 31 s on 16 vCPUs (AMD EPYC).", "r²SCAN relaxation in a fixed cell, 4 runs (16 k-points): from 29 s (55 atoms, 6 steps) to 2.5 min (56 atoms, 5 steps) on 16 vCPUs, summing to 6.7 min.", "r²SCAN single point, 10 runs: from 58 s (55 atoms, 16 k-points, spin-polarised) to 31 min (55 atoms, 200 k-points, spin-polarised) on 16 vCPUs, summing to 55 min.", "r²SCAN single point (14 atoms, 4×4×4 k-mesh): 13 s on 4 vCPUs (Intel Xeon).", "Together these used 17 vCPU-hours.", "Its runs, timed or not, include those on the perfect crystal, but not any shared ones behind its element's energy."]}}